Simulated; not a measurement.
{"formula": "Ba2CuAgAu6", "space_group": "C2/m", "property": "orbital make-up of the electronic states", "method": {"name": "r²SCAN, with Löwdin's projections of the states", "program": "our DFT code", "known_error": "In our tests on 61 crystals, our DFT code and VASP agreed within 0.05 eV on a centre and 1 point on a share nine times in ten, but another choice of orbitals often changes a share by 10 to 60% of itself, and typically moves a centre by 0.1 eV, or by 0.3 for an early metal's d and 0.7 for a metal's p."}, "notes": ["Our DFT code projects the states on free atoms' orbitals, made orthogonal by Löwdin's method, and our own script averages over energy, so counts and shares are approximate.", "A shell's centre is the mean energy of the middle 80% of its filled states, over all its element's atoms, and its marks are the means around their 10% and 90% points. Its count includes its share of the bonds, so a formally empty shell has one too.", "Energies are from the Fermi level, and states are counted down to −12 eV, or −17 for Ba 5p. A shell may have gaps between its marks, so its centre is a mean and needn't be a level. Weight in a distant band can pull a mark far out, and the centre too.", "Densities of states are of both spins, and are converged to about 5%, except beside narrow peaks and in dips. Those at the Fermi level are averaged over about 0.1 eV, so beside a steep edge they take in its tail.", "The empty d shell of Ba is projected on for the shares, and not for the counts.", "The d shell of Ba is wide enough to take in part of the neighbours' states, so its weight at the Fermi level can be too high.", "These states are calculated without spin–orbit coupling, which would split Au 5d and Ba 5p."], "caution": "Some of these results are doubtful; see the notes after them.", "values": {"filled_shells": {"Ba 5p": {"electrons_per_atom": 6.0, "centre_eV": -14.12, "lower_mark_eV": -14.2, "upper_mark_eV": -14.0}, "Cu 3d": {"electrons_per_atom": 9.8, "centre_eV": -2.7, "lower_mark_eV": -4.5, "upper_mark_eV": -2.1}, "Ag 4d": {"electrons_per_atom": 9.9, "centre_eV": -4.91, "lower_mark_eV": -6.3, "upper_mark_eV": -3.5}, "Au 5d": {"electrons_per_atom": 9.8, "centre_eV": -4.61, "lower_mark_eV": -6.1, "upper_mark_eV": -3.1}}, "states_at_the_fermi_level_per_eV_per_atom": 0.32, "mean_states_per_eV_per_atom_in_ranges_from_the_fermi_level": {"−1.5 to 0 eV": 0.25, "−0.3 to 0 eV": 0.27, "0 to 0.3 eV": 0.42, "0 to 1.5 eV": 0.51}, "shares_at_the_fermi_level_percent": {"Ba 5d": 26, "Au 5d": 11, "Cu 3d": 3, "Ag 4d": 1, "the rest": 59}, "states_at_the_fermi_level_per_eV_per_atom_of_its_element": {"Ba 5d": 0.41, "Cu 3d": 0.095, "Ag 4d": 0.038, "Au 5d": 0.06}}, "structure": {"cell": {"a": 12.82, "b": 5.603, "c": 9.073, "beta": 131.24}, "sites": [["Ba", "4i", 0.2429, 0, 0.6961], ["Cu", "2a", 0, 0, 0], ["Ag", "2d", 0, 0.5, 0.5], ["Au", "4i", 0.2474, 0, 0.1082], ["Au", "8j", 0.0142, 0.2492, 0.7751]], "relaxed_in": "r²SCAN", "starting_structure": "a calculated one from the Alexandria database"}, "ground_state": {"method": "r²SCAN", "program": "our DFT code", "energy_above_hull_meV_per_atom": 73, "magnetic_order": "none"}, "notes_on_the_results": {"notes": ["Within 1.5 eV of the Fermi level the density of states, per eV and atom and averaged over about 0.1 eV, is highest (0.66) at +1.40 eV. Within 1.5 eV of the Fermi level it is lowest (0.21) at −0.50 eV.", "The rest of the states lies in shells that aren't named, such as most elements' outer s, or in no orbital, as between the atoms. At the Fermi level it is so large that the named shells are a poor description. Most metals' empty p shells aren't projected on, so their neighbours' counts and shares take in part of that weight."]}, "run_times": {"this_property": ["Our DFT code, r²SCAN single point with density of states, 2 runs (10 atoms, 8×8×8 k-mesh, 14×14×14 k-mesh for the density of states): 1.8 to 1.9 min each on 16 vCPUs (AMD EPYC).", "Of these, the runs added for the analysis of the shells (methods run: r²SCAN) used 31 vCPU-minutes.", "Of these, the runs added for the analysis of the Fermi level (methods run: r²SCAN) used 29 vCPU-minutes.", "A calculation may also rest on runs that weren't added for it."]}}